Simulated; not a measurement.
{"formula": "BiRh2O5", "space_group": "Pnma", "property": "band gap", "method": {"name": "HSE06, without phonons or spin–orbit coupling, but for the values that name the coupling", "program": "dft", "known_error": "In our tests HSE06 closed several narrow gaps, of up to 0.3 eV, and an optical one of 0.75 eV. A zero can also be false where the real crystal has a lower symmetry."}, "notes": ["The calculation keeps the crystal's symmetry, so it could miss a gap that needs orbitals or charges to order, or atoms to pair."], "structure": {"cell": {"a": 7.125, "b": 10.056, "c": 5.131}, "sites": [["Bi", "4c", 0.2422, 0.25, 0.2229], ["Rh", "8d", 0.0789, 0.559, 0.2505], ["O", "4c", 0.379, 0.25, 0.605], ["O", "8d", 0.0212, 0.1175, 0.4033], ["O", "8d", 0.1679, 0.0487, 0.9327]], "relaxed_in": "r²SCAN", "starting_structure": "a guess, made by putting other elements into another crystal's structure, and relaxing or resizing it with learned potentials"}, "values": {"band_gap_eV": 0.0, "band_gap_with_spin_orbit_eV": 0.0}, "ground_state": {"method": "r²SCAN", "program": "dft", "energy_above_hull_meV_per_atom": 0, "band_gap_eV": 0.0, "band_gap_with_spin_orbit_eV": 0.0, "magnetic_order": "none"}, "notes_on_the_results": {"notes": ["When HSE06 is made self-consistent with spin–orbit coupling, there is still no gap.", "The remaining notes are on the crystal's structure and ground state.", "The ground state's Fermi level lies about 0.4 eV below a gap of about 0.9 eV, with 4 holes between them for every 32 atoms."]}, "run_times": {"this_property": ["HSE06 single point with band energies (32 atoms, 54 k-points, bands at 11 k-points): 78 s on 16 vCPUs (AMD EPYC).", "HSE06 single point (32 atoms, 54 k-points): 1.7 min on 16 vCPUs (Intel Xeon).", "r²SCAN+SOC single point with band energies (32 atoms, 80 k-points, with a search for the band edges over many further k-points): 64 s on 16 vCPUs (Intel Xeon).", "HSE06+SOC single point with band energies (32 atoms, 54 k-points, bands at 3 k-points): 21 min on 8 vCPUs (Intel Xeon).", "Together these used 3.9 vCPU-hours."]}}